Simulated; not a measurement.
{"formula": "TiV5Pd2", "space_group": "P-4m2", "property": "a calculation that gave no result", "of": {"calculation": "magnetocrystalline anisotropy", "settings": {"functional": "r2SCAN", "self-consistent": false}}, "method": {"name": "magnetocrystalline anisotropy, for the crystal as relaxed in r²SCAN", "program": "dft"}, "notes": ["The remaining notes are on the crystal's structure and ground state.", "r²SCAN can give a metal moments that are too large, or that the real one lacks, and can choose the wrong order."], "structure": {"cell": {"a": 4.833, "c": 4.85}, "sites": [["Ti", "1a", 0, 0, 0], ["V", "1d", 0, 0, 0.5], ["V", "4k", 0.2496, 0.5, 0.2557], ["Pd", "2g", 0, 0.5, 0.7528]], "relaxed_in": "r²SCAN", "starting_structure": "a calculated one from the Open Quantum Materials Database"}, "ground_state": {"method": "r²SCAN", "program": "dft", "energy_above_hull_meV_per_atom": 59, "magnetic_order": "antiferromagnetic"}, "notes_on_the_results": {"notes": ["The anisotropy is not settled, since the spins' response to spin–orbit coupling comes out unstable. An unstable response may be the method's fault, or the calculated collinear order may be no minimum."]}, "run_times": {"this_calculation": ["r²SCAN single point with force-theorem magnetic anisotropy, stopped by an error, 3 runs (8 atoms, 384 k-points, spin-polarised): 63 s to 2.1 min each on 16 vCPUs (AMD EPYC), summing to 4.6 min."]}}